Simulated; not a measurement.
{"formula": "Li5NpN4", "space_group": "Immm", "property": "relaxed structure and formation energy", "method": {"name": "r²SCAN", "program": "dft", "known_error": "On compounds of Pa to Cm in our tests, with or without rVV10, it missed over 50 measured formation enthalpies by 0.07 to 0.08 eV per atom and 147 volumes by 2.2% on average."}, "notes": ["A learned potential took the relaxation's first steps, and DFT finished it. No distortion of lower symmetry was looked for, except any that an order of spins or orbitals brings, so the crystal may be unstable against one.", "The values with spin–orbit coupling rest on a further run, with no atom moved. All the others leave it out. With Pa to Cm we haven't tested the coupling's effect on the formation energy against measurement, and it can differ much between functionals and between programs.", "The hull is built from a list of measured and predicted phases of these elements, in the same method. Most of those were relaxed by a learned potential and then loosely by DFT, which in a few left the potential's cell as it was.", "In our tests the cohesive energies of Th to Cm missed by up to 1 eV per atom.", "A label such as Li1 counts that element's sites, in the structure's order.", "The formation energy is relative to bcc Li, α-Np and N₂ molecules.", "Our list of phases has no other structure of this formula, so none was compared.", "Neptunium has no stable isotope, so this crystal is radioactive.", "Its two gaps alone don't show whether spin–orbit coupling has inverted the bands.", "With spin–orbit coupling a gap in r²SCAN is usually too narrow, unless the bands are inverted, so it needn't be nearer the real one than the gap without."], "caution": "Some of these results are doubtful; see the notes after them.", "values": {"formation_energy_eV_per_atom": -0.832, "energy_above_hull_meV_per_atom": 69, "cohesive_energy_eV_per_atom": 3.97, "band_gap_eV": 0.69, "gap_is_direct": false, "least_direct_gap_eV": 0.76, "density_g_per_cm3": 5.09, "volume_Å3_per_atom": 10.69, "magnetic_order": "none", "formation_energy_with_spin_orbit_eV_per_atom": -0.861, "band_gap_with_spin_orbit_eV": 0.58, "least_direct_gap_with_spin_orbit_eV": 0.61, "dimensions_of_bonding": 3, "is_polar": false, "nearest_neighbours_Å": {"Li–N": 1.97, "Np–N": 2.01}, "neighbours": {"Li1": "4 N at 2.28 Å [LiN₄ square, angles 83 to 97°]", "Li2": "4 N (1 at 1.97, 2 at 2.14 and 1 at 2.17 Å) [LiN₄, with angles of 92, 106, 115 and 133°]", "Np": "6 N (2 at 2.01 and 4 at 2.17 Å) [NpN₆ octahedron, angles 76 to 104°]", "N1": "4 Li (2 at 1.97 and 2 at 2.28 Å) and 2 Np at 2.17 Å", "N2": "1 Np at 2.01 Å and 6 Li (4 at 2.14 and 2 at 2.17 Å)"}, "shortest_distances_of_other_pairs_Å": {"Li–Li": 2.32, "Li–Np": 2.85, "Np–Np": 3.41}, "lowest_mixture_of_other_formulas": [{"formula": "Li6NpN4", "space_group": "C2/m", "share_of_atoms": 0.55, "formation_energy_eV_per_atom": -0.883, "structure_is_from": "our own calculations"}, {"formula": "Li3NpN3", "space_group": "Pm-3m", "share_of_atoms": 0.35, "formation_energy_eV_per_atom": -1.077, "structure_is_by_analogy": true}, {"formula": "LiN", "space_group": "Immm", "share_of_atoms": 0.1, "formation_energy_eV_per_atom": -0.388, "structure_is_from": "OQMD"}], "energy_above_that_mixture_meV_per_atom": 69}, "structure": {"cell": {"a": 3.412, "b": 5.699, "c": 10.999}, "sites": [["Li", "2a", 0, 0, 0], ["Li", "8l", 0, 0.2275, 0.3207], ["Np", "2d", 0.5, 0, 0.5], ["N", "4h", 0, 0.2349, 0.5], ["N", "4j", 0.5, 0, 0.3169]], "relaxed_in": "r²SCAN", "before_relaxation": {"source": "a calculated one from the Alexandria database", "space_group": "Immm", "cell": {"a": 3.425, "b": 5.721, "c": 11.152}, "sites": [["Li", "2a", 0, 0, 0], ["Li", "8l", 0, 0.2278, 0.3207], ["Np", "2d", 0.5, 0, 0.5], ["N", "4h", 0, 0.2344, 0.5], ["N", "4j", 0.5, 0, 0.3173]]}}, "notes_on_the_results": {"notes": ["With a gap as narrow as this crystal's, r²SCAN can put the wrong valley lowest, as it does in Ge.", "Through its 4 N, Li1 shares edges with 2 Li and 2 Np, and corners with 8 Li (Li–N–Li 91°) and 4 Np. Through its 4 N, Li2 shares edges with 3 Li and 2 Np, and corners with 12 Li (Li–N–Li 91 to 178°) and 1 Np. Through its 6 N, Np shares edges with 10 Li and 2 Np, and corners with 8 Li.", "The relaxed crystal is itself among the listed phases, one from Alexandria.", "No moments survive from a start with parallel spins.", "The band gap is indirect, from the zone-boundary point k = (0, 0, 1) to Γ. The least direct gap lies at the zone-boundary point k = (0, 0, 1). Here k is in the reciprocal axes of the conventional cell.", "At its size, the gap in r²SCAN is typically 20 to 40% too narrow, by our tests, and can be under half the real one."]}, "run_times": {"relaxation_and_ground_state": ["The learned potential PET-OMat, first guess at the structure, which DFT may not use (10 atoms): 11 s on 4 vCPUs (AMD EPYC).", "r²SCAN single point, 4 runs (10 atoms): from 9 s (120 k-points) to 23 s (80 k-points, spin-polarised) on 4 vCPUs (Intel Xeon), summing to 65 s.", "r²SCAN single point (10 atoms, 80 k-points, spin-polarised): 14 s on 16 vCPUs (AMD EPYC).", "r²SCAN relaxation (10 atoms, 192 k-points, 7 steps): 61 s on 4 vCPUs (Intel Xeon).", "r²SCAN single point with band energies (10 atoms, 192 k-points, bands at 193 k-points): 3 s on 16 vCPUs (AMD EPYC).", "r²SCAN single point with band energies (10 atoms, 192 k-points, bands at 8 k-points): 12 s on 4 vCPUs (Intel Xeon).", "r²SCAN+SOC single point with band energies, 2 runs (10 atoms, 120 k-points): 8 s (bands at 11 k-points) and 53 s (with a search for the band edges over many further k-points) on 16 vCPUs.", "Together these used 31 vCPU-minutes."]}}